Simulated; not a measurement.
{"formula": "Zr4InSbN2", "space_group": "P-6m2", "property": "relaxed structure and formation energy", "method": {"name": "r²SCAN", "program": "dft", "known_error": "On compounds other than oxides and halides in our tests, it missed measured formation enthalpies by 0.06 eV per atom and volumes by 1.6% on average. Its competing phases and elements may have used any of our builds. Put on one zero, their energies agreed within 0.13 meV per atom in nine of ten, but about one magnetic run in fifty ended in another state."}, "notes": ["A learned potential took the relaxation's first steps, and DFT finished it. No distortion of lower symmetry was looked for, except any that an order of spins or orbitals brings, so the crystal may be unstable against one.", "The values with spin–orbit coupling rest on a further run, with no atom moved. All the others leave it out.", "The hull is built from a list of measured and predicted phases of these elements, in the same method. Most of those were relaxed by a learned potential and then loosely by DFT, which in a few left the potential's cell as it was.", "In our tests the cohesive energies of 22 transition metals missed by 0.4 eV per atom on average, and a compound carries its elements' errors in proportion.", "The states at the Fermi level are averaged over about 0.1 eV.", "A label such as Zr1 counts that element's sites, in the structure's order.", "Our list of phases has no other structure of this formula, so none was compared."], "values": {"formation_energy_eV_per_atom": -1.21, "energy_above_hull_meV_per_atom": 101, "cohesive_energy_eV_per_atom": 5.87, "band_gap_eV": 0.0, "states_at_fermi_level_per_eV_per_atom": 0.52, "unenhanced_sommerfeld_coefficient_mJ_per_K2_per_mol_of_atoms": 1.22, "density_g_per_cm3": 7.46, "volume_Å3_per_atom": 17.52, "magnetic_order": "none", "formation_energy_with_spin_orbit_eV_per_atom": -1.212, "band_gap_with_spin_orbit_eV": 0.0, "states_at_fermi_level_with_spin_orbit_per_eV_per_atom": 0.52, "dimensions_of_bonding": 3, "is_polar": false, "nearest_neighbours_Å": {"Zr–N": 2.27, "Zr–Sb": 2.95, "Zr–In": 3.14}, "neighbours": {"Zr1": "3 N at 2.31 Å, 3 Sb at 2.95 Å and 9 Zr (3 at 3.09 and 6 at 3.39 Å)", "Zr2": "3 N at 2.27 Å, 9 Zr (3 at 3.09 and 6 at 3.39 Å) and 3 In at 3.14 Å", "In": "6 Zr at 3.14 Å and 6 In at 3.39 Å [anticuboctahedron]", "Sb": "6 Zr at 2.95 Å and 6 Sb at 3.39 Å [distorted anticuboctahedron]", "N": "6 Zr (3 at 2.27 and 3 at 2.31 Å) [NZr₆ octahedron, angles 85 to 96°]"}, "lowest_mixture_of_other_formulas": [{"formula": "ZrN", "space_group": "P6_3/mmc", "share_of_atoms": 0.393, "formation_energy_eV_per_atom": -1.953, "structure_is_from": "our own calculations"}, {"formula": "Zr10Sb7", "space_group": "P-31m", "share_of_atoms": 0.304, "formation_energy_eV_per_atom": -0.831, "structure_is_from": "our own calculations"}, {"formula": "ZrIn2", "space_group": "I4_1/amd", "share_of_atoms": 0.161, "formation_energy_eV_per_atom": -0.4, "structure_is_from": "the Materials Project"}, {"formula": "InZr4N3", "space_group": "P6_3/mmc", "share_of_atoms": 0.143, "formation_energy_eV_per_atom": -1.591, "structure_is_from": "OQMD"}], "energy_above_that_mixture_meV_per_atom": 101}, "structure": {"cell": {"a": 3.388, "c": 14.093}, "sites": [["Zr", "2g", 0, 0, 0.3434], ["Zr", "2h", "1/3", "2/3", 0.1739], ["In", "1a", 0, 0, 0], ["Sb", "1d", "1/3", "2/3", 0.5], ["N", "2i", "2/3", "1/3", 0.2561]], "relaxed_in": "r²SCAN", "before_relaxation": {"source": "a calculated one from the Open Quantum Materials Database", "space_group": "P-6m2", "cell": {"a": 3.376, "c": 14.235}, "sites": [["Zr", "2g", 0, 0, 0.342], ["Zr", "2h", "1/3", "2/3", 0.1714], ["In", "1a", 0, 0, 0], ["Sb", "1d", "1/3", "2/3", 0.5], ["N", "2i", "2/3", "1/3", 0.2539]]}}, "notes_on_the_results": {"notes": ["Through its 3 N, each Zr shares edges with 3 Zr, and corners with 9 Zr (Zr–N–Zr 94 to 178°). That count leaves out In and Sb.", "The formation energy is relative to ω-Zr (lower in r²SCAN than its usual form), tetragonal In, rhombohedral Sb and N₂ molecules.", "The ZrN in the mixture lies 16 meV per atom below a measured form, which is in space group Fm-3m (COD 1538058).", "No lower state came from starting with parallel spins."]}, "run_times": {"relaxation_and_ground_state": ["The learned potential PET-MAD, first guess at the structure, which DFT may not use (8 atoms): 13 s on 4 vCPUs (AMD EPYC).", "r²SCAN single point, 5 runs (8 atoms): from 16 s (363 k-points, light settings) to 37 s (900 k-points) on 4 vCPUs (Intel Xeon), summing to 2.4 min.", "r²SCAN relaxation (8 atoms, 363 k-points, 8 steps): 46 s on 4 vCPUs (Intel Xeon).", "r²SCAN single point with band energies (8 atoms, 432 k-points, bands at 144 k-points): 55 s on 4 vCPUs (Intel Xeon).", "r²SCAN single point with density of states (8 atoms, 162 k-points, 1,296-point k-mesh for the density of states): 37 s on 4 vCPUs (Intel Xeon).", "r²SCAN+SOC single point with density of states (8 atoms, 162 k-points, 1,296-point k-mesh for the density of states): 52 s on 16 vCPUs (Intel Xeon).", "Together these used 33 vCPU-minutes."]}}